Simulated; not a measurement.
{"formula": "C14H16F5N3O", "space_group": "P-1", "property": "relaxed structure and formation energy", "method": {"name": "r²SCAN+rVV10", "program": "dft", "known_error": "On molecular and organic crystals with hydrogen in our tests, none with a Hubbard U, it put 14 formation energies 0.1 eV per atom below their measured enthalpies, and made volumes 5% too small, on average. Its competing phases and elements may have used any of our builds. Put on one zero, their energies agreed within 0.13 meV per atom in nine of ten, but about one magnetic run in fifty ended in another state."}, "notes": ["The hull is built from a list of measured and predicted phases of these elements, in the same method. Most of those were relaxed by a learned potential and then loosely by DFT, which in a few left the potential's cell as it was.", "The formation energy leaves out zero-point energy, which matters with so much hydrogen.", "The cohesive energy is relative to free atoms, and not to free molecules.", "An organic compound can lie far above the hull and still keep, since its bonds change only over high barriers.", "The groups are judged by their atoms' distances, and leave out bonds to metals.", "A label such as C1 counts that element's sites, in the structure's order.", "The formation energy is relative to graphite, H₂ molecules, O₂ molecules, N₂ molecules and F₂ molecules.", "Our list of phases has no other structure of this formula, so none was compared.", "In a crystal of molecules, the gap in r²SCAN+rVV10 was typically 35 to 45% narrower than by G₀W₀ in our tests."], "values": {"formation_energy_eV_per_atom": -0.327, "energy_above_hull_meV_per_atom": 389, "cohesive_energy_eV_per_atom": 4.61, "band_gap_eV": 3.1, "gap_is_direct": true, "least_direct_gap_eV": 3.1, "density_g_per_cm3": 1.54, "volume_Å3_per_atom": 9.34, "magnetic_order": "none", "covalent_groups_of_non_metals_per_formula_unit": {"C14H16F5N3O": 1}, "dimensions_of_bonding": 0, "is_polar": false, "nearest_neighbours_Å": {"C–H": 1.09, "C–N": 1.29, "C–F": 1.33, "C–C": 1.38, "O–N": 1.4, "C–O": 1.46}, "neighbours": {"C1, C2, C3, C7 and C12": "1 F at 1.33 to 1.34 Å and 2 C at 1.38 to 1.39 Å", "C4, C6 and C13": "3 H at 1.09 Å and 1 C at 1.52 Å", "C5": "3 C (2 at 1.39 and 1 at 1.49 Å)", "C8": "2 N at 1.29 and 1.37 Å and 1 C at 1.49 Å", "C9": "1 O at 1.46 Å and 3 C at 1.52 Å", "C10": "1 H at 1.09 Å and 2 N at 1.30 and 1.33 Å (N–C–N 123°)", "C11 and C14": "3 H at 1.09 to 1.10 Å and 1 N at 1.45 Å", "H1, H2, H3, H4, H5, H6, H7, H8, H9, H10, H11, H12, H13, H14, H15 and H16": "1 C at 1.09 to 1.10 Å", "O": "1 N at 1.40 Å and 1 C at 1.46 Å (N–O–C 111°)", "N1": "1 C at 1.29 Å and 1 O at 1.40 Å (C–N–O 111°)", "N2": "2 C at 1.30 and 1.37 Å (118° apart)", "N3": "3 C (1 at 1.33 and 2 at 1.45 Å)", "F1, F2, F3, F4 and F5": "1 C at 1.33 to 1.34 Å"}, "lowest_mixture_of_other_formulas": [{"formula": "NH4HF2", "space_group": "Pmna", "share_of_atoms": 0.41, "formation_energy_eV_per_atom": -1.183, "structure_is_from": "the Materials Project"}, {"formula": "C", "share_of_atoms": 0.359}, {"formula": "NH4F", "space_group": "P-43m", "share_of_atoms": 0.154, "formation_energy_eV_per_atom": -0.962, "structure_is_from": "our own calculations"}, {"formula": "H2O", "space_group": "R-3", "share_of_atoms": 0.077, "formation_energy_eV_per_atom": -1.067, "structure_is_from": "the Materials Project"}], "energy_above_that_mixture_meV_per_atom": 389}, "structure": {"cell": {"a": 8.099, "b": 8.454, "c": 11.977, "alpha": 98.3, "beta": 111.04, "gamma": 101.54}, "sites": [["C", "2i", 0.0121, 0.3336, 0.2534], ["C", "2i", 0.0376, 0.7234, 0.6574], ["C", "2i", 0.0733, 0.347, 0.4659], ["C", "2i", 0.1171, 0.9734, 0.1418], ["C", "2i", 0.1709, 0.4593, 0.2831], ["C", "2i", 0.2183, 0.008, 0.3715], ["C", "2i", 0.2312, 0.4751, 0.4986], ["C", "2i", 0.2244, 0.5128, 0.1849], ["C", "2i", 0.2399, 0.9316, 0.2566], ["C", "2i", 0.2498, 0.4036, 0.0074], ["C", "2i", 0.2843, 0.3162, 0.817], ["C", "2i", 0.2776, 0.5296, 0.4073], ["C", "2i", 0.4403, 0.9839, 0.2749], ["C", "2i", 0.4541, 0.2298, 0.0038], ["H", "2i", -0.0246, 0.9488, 0.1345], ["H", "2i", 0.0753, 0.9706, 0.3607], ["H", "2i", 0.1176, 0.8976, 0.0602], ["H", "2i", 0.1619, 0.4735, 0.956], ["H", "2i", 0.1664, 0.1041, 0.1431], ["H", "2i", 0.1848, 0.386, 0.7841], ["H", "2i", 0.2235, 0.1872, 0.7637], ["H", "2i", 0.264, 0.143, 0.3898], ["H", "2i", 0.3021, 0.9682, 0.4505], ["H", "2i", 0.3829, 0.0967, 0.9754], ["H", "2i", 0.4085, 0.3667, 0.8029], ["H", "2i", 0.4317, 0.7499, 0.0254], ["H", "2i", 0.4578, 0.9424, 0.1905], ["H", "2i", 0.4894, 0.1192, 0.3026], ["H", "2i", 0.5039, 0.27, 0.1034], ["H", "2i", 0.4757, 0.067, 0.6533], ["O", "2i", 0.179, 0.754, 0.2473], ["N", "2i", 0.2353, 0.6617, 0.168], ["N", "2i", 0.2733, 0.3977, 0.12], ["N", "2i", 0.3293, 0.3238, 0.9465], ["F", "2i", 0.0293, 0.2899, 0.5523], ["F", "2i", 0.0992, 0.7356, 0.8646], ["F", "2i", 0.1874, 0.8485, 0.6889], ["F", "2i", 0.3371, 0.5438, 0.6173], ["F", "2i", 0.4315, 0.6519, 0.4424]], "relaxed_in": "r²SCAN+rVV10", "before_relaxation": {"source": "a measured one from the Crystallography Open Database", "space_group": "P-1", "cell": {"a": 8.372, "b": 8.607, "c": 12.131, "alpha": 98.33, "beta": 110.07, "gamma": 102.26}, "sites": [["C", "2i", 0.0205, 0.3431, 0.2554], ["C", "2i", 0.0317, 0.7144, 0.6581], ["C", "2i", 0.0743, 0.3499, 0.462], ["C", "2i", 0.1388, 0.9656, 0.1394], ["C", "2i", 0.1769, 0.4634, 0.2854], ["C", "2i", 0.2089, 0.0054, 0.3618], ["C", "2i", 0.229, 0.4717, 0.4953], ["C", "2i", 0.2338, 0.5177, 0.1896], ["C", "2i", 0.247, 0.929, 0.2561], ["C", "2i", 0.2551, 0.4054, 0.0142], ["C", "2i", 0.2783, 0.3177, 0.8221], ["C", "2i", 0.2787, 0.5272, 0.4075], ["C", "2i", 0.4439, 0.9832, 0.2835], ["C", "2i", 0.445, 0.231, 0.0034], ["H", "2i", 0.0096, 0.9331, 0.1258], ["H", "2i", 0.0801, 0.9707, 0.3426], ["H", "2i", 0.1609, 0.9033, 0.0733], ["H", "2i", 0.1785, 0.4688, 0.9713], ["H", "2i", 0.1788, 0.0826, 0.1438], ["H", "2i", 0.1837, 0.374, 0.7939], ["H", "2i", 0.2336, 0.2017, 0.7779], ["H", "2i", 0.2489, 0.1244, 0.3746], ["H", "2i", 0.2753, 0.9687, 0.4347], ["H", "2i", 0.3785, 0.1148, 0.974], ["H", "2i", 0.3856, 0.3678, 0.8096], ["H", "2i", 0.4549, 0.746, 0.0224], ["H", "2i", 0.4696, 0.9345, 0.2141], ["H", "2i", 0.4825, 0.1038, 0.3008], ["H", "2i", 0.4862, 0.2646, 0.0926], ["H", "2i", 0.4937, 0.0547, 0.645], ["O", "2i", 0.1882, 0.7544, 0.2497], ["N", "2i", 0.246, 0.6627, 0.1715], ["N", "2i", 0.2839, 0.4035, 0.1262], ["N", "2i", 0.3246, 0.3231, 0.9499], ["F", "2i", 0.0272, 0.2926, 0.5468], ["F", "2i", 0.0866, 0.7209, 0.8613], ["F", "2i", 0.1821, 0.8343, 0.6909], ["F", "2i", 0.331, 0.5361, 0.6128], ["F", "2i", 0.4313, 0.6452, 0.4433]]}}, "measured": ["Measured at 150 K: a = 8.372 Å, b = 8.607 Å, c = 12.131 Å, α = 98.33°, β = 110.07° and γ = 102.26° (Groom et al., Organometallics, 2014; COD 4082403). The relaxed volume is 6.5% smaller. In the measured cell, the relaxed fractional coordinates put every atom but H within 0.22 Å of its measured place, and every H within 0.38 Å. A measured place of H is often rough, above all where it was found with X-rays, which hardly see H and put it too near the atom that it is bonded to."], "notes_on_the_results": {"notes": ["DFT reaches this structure both by itself and after a learned potential has taken the relaxation's first steps. No distortion of lower symmetry was looked for, except any that an order of spins or orbitals brings, so the crystal may be unstable against one.", "Its volume ends 7% smaller than in the measured structure from which it began. The calculation leaves out thermal and zero-point expansion.", "The strongest bonds, judged by their lengths, form separate C₁₄H₁₆ON₃F₅ groups, and the shortest contact between those is H–H at 2.25 Å. Between atoms other than H it is C–F at 2.91 Å.", "The NH₄F in the mixture lies 11 meV per atom below a measured form, which is in space group P6_3mc (COD 2107259).", "No moments survive from a start with parallel spins.", "The band gap is direct, at the zone-boundary point k = (0, 0.5, 0). Here k is in the reciprocal axes of the conventional cell."]}, "run_times": {"relaxation_and_ground_state": ["The learned potential PET-MAD, first guess at the structure, which DFT may not use (78 atoms): 38 s on 4 vCPUs (AMD EPYC).", "r²SCAN+rVV10 single point, 2 runs (78 atoms, 18 k-points, spin-polarised): 11 to 22 s each on 16 vCPUs.", "r²SCAN+rVV10 relaxation, 4 runs (78 atoms): from 8 s (18 k-points, 2 steps) to 58 s (18 k-points, 16 steps) on 16 vCPUs, summing to 2.2 min.", "r²SCAN+rVV10 single point with band energies, 2 runs (78 atoms, 18 k-points): 26 s (bands at 94 k-points) and 41 s (bands at 49 k-points) on 16 vCPUs.", "Together these used 64 vCPU-minutes."]}}